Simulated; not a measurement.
{"formula": "W3Se2S4", "space_group": "P-6m2", "property": "spin–orbit splittings at the band edges", "method": {"name": "r²SCAN with spin–orbit coupling", "program": "dft", "known_error": "In our tests on 11 semiconductors with no atom heavier than tellurium, r²SCAN's split-off energies were typically 5% under the measured ones (in Carrier and Wei, arXiv:cond-mat/0403409), while its gaps are usually too narrow, and its spin splittings have had only one test against measurement (Sakano et al., arXiv:1205.3005)."}, "notes": ["The bands, and so the gap, were made self-consistent with spin–orbit coupling, with no atom moved.", "The remaining notes are on the crystal's structure and ground state.", "With spin–orbit coupling a gap in r²SCAN+rVV10 is usually too narrow, so it needn't be nearer the real one than the gap without."], "caution": "The crystal's structure or ground state is in some doubt; see the notes after the results.", "structure": {"cell": {"a": 3.21, "c": 19.665}, "sites": [["W", "1a", 0, 0, 0], ["W", "2h", "1/3", "2/3", 0.3271], ["Se", "2h", "1/3", "2/3", 0.0864], ["S", "2g", 0, 0, 0.2483], ["S", "2g", 0, 0, 0.4058]], "relaxed_in": "r²SCAN+rVV10", "starting_structure": "a calculated one from the Alexandria database"}, "values": {"r²SCAN_gap_without_the_coupling_eV": 1.06, "r²SCAN_gap_with_the_coupling_eV": 0.83, "valence_top_at": "H", "conduction_bottom_at": "H", "valence_spin_splitting_meV": 420, "conduction_spin_splitting_meV": 26}, "ground_state": {"method": "r²SCAN+rVV10", "program": "dft", "energy_above_hull_meV_per_atom": 20, "magnetic_order": "none"}, "notes_on_the_results": {"notes": ["Without the coupling, neither edge is a threefold level that lies clear of the other bands, so no split-off energy is given.", "Spins at the valence edge: the band's two branches lie 421 meV apart, with their spins along [0 0 1]. The edge is a valley away from the k-points at which time reversal makes them meet, so it has no linear coefficient.", "Spins at the conduction edge: the next level's spin isn't opposed to the edge's. The edge and the nearest level with an opposed spin lie 26 meV apart, with their spins along [0 0 1]. The edge is a valley away from the k-points at which time reversal makes them meet, so it has no linear coefficient.", "The remaining notes are on the crystal's structure and ground state.", "At its size, the gap in r²SCAN+rVV10 is typically 20 to 40% too narrow, by our tests, and can be under half the real one."]}, "run_times": {"this_property": ["r²SCAN single point, 2 runs (9 atoms): 9 s (98 k-points) and 18 s (288 k-points) on 4 vCPUs (AMD EPYC).", "r²SCAN single point with band energies, 3 runs (9 atoms, 98 k-points): from 11 s (bands at 12 k-points) to 20 s (bands at 67 k-points) on 4 vCPUs (AMD EPYC), summing to 45 s.", "r²SCAN+SOC single point with band energies (9 atoms, 98 k-points, with a search for the band edges over many further k-points): 20 s on 16 vCPUs (AMD EPYC).", "Together these used 10 vCPU-minutes."]}}